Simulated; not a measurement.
{"formula": "Mg4Pd15Sn", "space_group": "P4/mmm", "property": "orbital make-up of the electronic states", "method": {"name": "r²SCAN, with Löwdin's projections of the states", "program": "our DFT code", "known_error": "In our tests on 61 crystals, our DFT code and VASP agreed within 0.05 eV on a centre and 1 point on a share nine times in ten, but another choice of orbitals often changes a share by 10 to 60% of itself, and typically moves a centre by 0.1 eV, or by 0.3 for an early metal's d and 0.7 for a metal's p."}, "notes": ["Our DFT code projects the states on free atoms' orbitals, made orthogonal by Löwdin's method, and our own script averages over energy, so counts and shares are approximate.", "A shell's centre is the mean energy of the middle 80% of its filled states, over all its element's atoms, and its marks are the means around their 10% and 90% points. Its count includes its share of the bonds, so a formally empty shell has one too.", "Energies are from the Fermi level, and states are counted down to −12 eV, or −17 for Sn 5s and Sn 5p. A shell may have gaps between its marks, so its centre is a mean and needn't be a level. Weight in a distant band can pull a mark far out, and the centre too.", "Densities of states are of both spins, and are converged to about 5%, except beside narrow peaks and in dips. Those at the Fermi level are averaged over about 0.1 eV, so beside a steep edge they take in its tail.", "The rest of the states lies in shells that aren't named, such as most elements' outer s, or in no orbital, as between the atoms. Most metals' empty p shells aren't projected on, so their neighbours' counts and shares take in part of that weight.", "These states are calculated without spin–orbit coupling, which would split Sn 5p."], "values": {"filled_shells": {"Pd 4d": {"electrons_per_atom": 9.4, "centre_eV": -2.57, "lower_mark_eV": -4.3, "upper_mark_eV": -0.8}, "Sn 5s": {"electrons_per_atom": 1.4, "centre_eV": -7.49, "lower_mark_eV": -9.5, "upper_mark_eV": -0.7}, "Sn 5p": {"electrons_per_atom": 2.4, "centre_eV": -4.24, "lower_mark_eV": -5.8, "upper_mark_eV": -1.3}}, "states_at_the_fermi_level_per_eV_per_atom": 0.82, "mean_states_per_eV_per_atom_in_ranges_from_the_fermi_level": {"−1.5 to 0 eV": 1.32, "−0.3 to 0 eV": 1.06, "0 to 0.3 eV": 0.61, "0 to 1.5 eV": 0.29}, "shares_at_the_fermi_level_percent": {"Pd 4d": 83, "Sn 5p": 1, "Sn 5s": 1, "the rest": 15}, "states_at_the_fermi_level_per_eV_per_atom_of_its_element": {"Pd 4d": 0.91, "Sn 5s": 0.13, "Sn 5p": 0.2}}, "structure": {"cell": {"a": 3.954, "c": 19.66}, "sites": [["Mg", "2g", 0, 0, 0.2021], ["Mg", "2g", 0, 0, 0.4004], ["Pd", "1c", 0.5, 0.5, 0], ["Pd", "2e", 0, 0.5, 0.5], ["Pd", "2h", 0.5, 0.5, 0.2028], ["Pd", "2h", 0.5, 0.5, 0.4012], ["Pd", "4i", 0, 0.5, 0.1022], ["Pd", "4i", 0, 0.5, 0.3018], ["Sn", "1a", 0, 0, 0]], "relaxed_in": "r²SCAN", "starting_structure": "a calculated one from the Alexandria database"}, "ground_state": {"method": "r²SCAN", "program": "our DFT code", "energy_above_hull_meV_per_atom": 12, "magnetic_order": "none"}, "notes_on_the_results": {"notes": ["Within 1.5 eV of the Fermi level the density of states, per eV and atom and averaged over about 0.1 eV, is highest (2.44) at the lower end of that range. Within 1.5 eV of the Fermi level it is lowest (0.16) at +0.85 eV."]}, "run_times": {"this_property": ["Our DFT code, r²SCAN single point with density of states (20 atoms, 243 k-points, 1,156-point k-mesh for the density of states): 2.3 min on 16 vCPUs (Intel Xeon)."]}}